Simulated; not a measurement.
{"molecule": "MoF4", "what": "How molybdenum tetrafluoride ionises, takes up an electron and breaks into ions, in the gas", "formula": "F4Mo", "about": "Each species is calculated as one molecule in vacuum, in its lowest form found. Molecules are chosen to fill series, and some have never been made.", "series": ["The ions of MF4, in the gas", "The ions of MoF3X, in the gas", "The ions of MoX4, in the gas", "The ions of MoHₙF4, in the gas", "The ions of MoH₄₋ₙFₙ, in the gas", "The ions of MoMe₄₋ₙFₙ, in the gas", "The ions of MoFₙ, in the gas", "The ions of MoF4Clₙ, in the gas", "The ions of MoF₄₋ₙClₙ, in the gas", "The ions of MoF₄₋ₙ(NH2)ₙ, in the gas", "The ions of MoF₄₋ₙ(OH)ₙ, in the gas", "Ions by the loss of F from MF4, in the gas", "Ions by the loss of F from MoF3X, in the gas", "Ions by the loss of X from MoF3X, in the gas", "Ions by the loss of X from MoX4, in the gas", "Ions by the loss of F from MoHₙF4, in the gas", "Ions by the loss of F from MoH₄₋ₙFₙ, in the gas", "Ions by the loss of F from MoFₙ, in the gas", "Ions by the loss of F from MoF4Clₙ, in the gas", "Ions by the loss of F from MoF₄₋ₙClₙ, in the gas"], "method": {"program": "PySCF 2.15.1, with density fitting. Our own code converges most of its orbitals, by direct minimisation, moves the atoms, and does some of its sums in a faster order.", "structures": "Relaxed in ωB97X-D3(BJ) and def2-TZVP (def2-SVP on C and H past 12 atoms), with core potentials beyond Kr, and with diffuse s and p functions for an anion. Differences of its forces gave the harmonic vibrations. Hirshfeld's charges and spins rest on spherical, spin-restricted Hartree–Fock atoms in their ground configurations, with fractional fillings.", "search": "A neutral's shapes, conformers and spins were searched with the learned potential OrbMol-v2, and then with DFT. Each ion was relaxed in its likely spins, first in def2-SVP, from the neutral's structure, from forms that the potential proposed and, with up to 8 atoms, from stretched and bent ones. It's the lowest form that any start reached, even if its bonds changed. Other isomers weren't searched for, and may lie lower.", "energies": "Differences of single points on those structures, with all electrons and scalar relativity (X2C), in x2c-TZVPPall with diffuse s, p and d functions (on H, x2c-TZVPall with a diffuse s). Each electronic state is the lowest found in ωB97X-D3(BJ), and the other methods start from it. Open shells are unrestricted, and so is a singlet where that was found to lower it. The main method is ωB97M-V, whose VV10 term is added after convergence, and B2GP-PLYP is a double hybrid. Each species has the spin that is lowest in ωB97M-V, unless all three other functionals put another lower. PBE0, and r²SCAN more so, tend to spread a hole or an extra electron too widely, which makes such ions too stable. An anion counts only if it holds its electron, in ωB97M-V and at its own structure, since the energy of one that doesn't depends on the basis.", "CCSD(T)": "On BHandHLYP's determinant of the same state, in x2c-QZVPPall with diffuse s to f functions (on H, x2c-TZVPPall with diffuse s and p). The empty orbitals are cut to the natural ones with fillings over about 10⁻⁴, and MP2 adds the rest. The valence is correlated, with the outer core of groups 1 to 12 and the filled d shell of groups 13 and 14. It isn't extrapolated to a complete basis.", "shared_terms": "Every method's value includes the same spin–orbit shift, from two-component X2C with Boettger's screening, in a split-valence basis, with 30% exact and 70% non-collinear Slater exchange, whose spin part is scaled where a transition metal's spin would otherwise change. In tests that scaling itself lowered a state by up to 0.14 eV (2% of an ionisation energy), and which states had it isn't recorded. The shift can also miss much of a degenerate level's lowering, which matters most in small radicals of heavy metals. Adiabatic values and thresholds are for 0 K, with the same unscaled zero-point energies. Vertical ones have none. An affinity is positive where the anion lies below the neutral.", "neutrals_whose_search_was_refined_in_PBE0-D3(BJ)_in_dft": ["MoF4", "MoF3"]}, "checks_against_measurements": ["On 24 measured vertical ionisation energies of transition metals' compounds (d⁰ and d¹⁰ halides and oxides, metallocenes and two carbonyls), ωB97M-V is off by a mean of 0.22 eV (2.3%), which passes the limit of 5% that was set beforehand, as do its trends. It had no case like this one, so this counts as unchecked.", "On 23 measured adiabatic ionisation energies of transition metals' compounds (small oxides, carbonyls, Cp compounds and three monofluorides), ωB97M-V is off by a mean of 0.22 eV (2.9%), which passes the limit of 5% that was set beforehand, as do its trends. It had no case like this one, so this counts as unchecked.", "On 36 measured adiabatic electron affinities of transition metals' compounds (mostly oxides and carbonyls, with only two halides), ωB97M-V is off by a mean of 0.20 eV (9.8%), which passes the limit of 12% that was set beforehand, as do its trends. It had no case like this one, so this counts as unchecked.", "On 14 measured vertical detachment energies (two thirds of them of metal halides' closed-shell anions), ωB97M-V is off by a mean of 0.13 eV (2.7%), but that is too few to judge. It gave no value for 1 more. Its mean signed error is -2.0%, and its largest is 0.22 eV. Its differences between related molecules are 17% off, and 5 of the 5 that are clearly not zero have the right sign. The other methods' mean errors are PBE0-D3(BJ) 11.1% on 14, r²SCAN-D4 15.0% on 14, B2GP-PLYP-D3(BJ) 5.4% on 14, CCSD(T) 1.2% on 14.", "On 16 measured thresholds of dissociative ionisation (of halomethanes, three hydrides and three carbonyls), ωB97M-V is off by a mean of 0.25 eV (2.1%), which passes the limit of 3% that was set beforehand, as do its trends. It had no case like this one, so this counts as unchecked.", "Vertical affinities and the other thresholds have no check of their own."], "check_of_the_search": "120 of these molecules, of up to 25 atoms, were drawn at random and calculated again from other starts, with twice the search. Of 63 main-group ones, 59 kept their ionisation energies and adiabatic affinity within 0.05 eV (about 0.5% of an ionisation energy), and in 1 a value changed by over 0.2 eV or only one search found the ion. Of 57 with a transition metal, 54 kept their ionisation energies and adiabatic affinity within 0.05 eV (about 0.5% of an ionisation energy), and in none a value changed by over 0.2 eV or only one search found the ion.", "check_in_a_second_code": "Psi4 1.11 repeated ωB97M-V's single points for 56 small molecules drawn at random, from its own first guess and with no search for the electronic state. Of 99 adiabatic ionisation energies and affinities, 88 agree within 0.02 eV (about 0.2% of an ionisation energy, or 1% of an affinity), and 9 differ by over 0.1 eV. In 8 of those Psi4's total energies are the higher, as they would be if it stopped in a higher state. The median difference is 0.3 meV. ", "doubts": ["Some of these results are doubtful; see the notes after them."], "ionisation": {"vertical_ionisation_energy": {"eV": {"ωB97M-V": 10.12, "PBE0-D3(BJ)": 10.06, "r²SCAN-D4": 9.62, "B2GP-PLYP-D3(BJ)": 9.91, "CCSD(T)": 10.01}, "agreement": "They agree on its sign, and span 0.50 eV (5% of ωB97M-V's).", "of_which_eV": {"spin–orbit": 0.0}}, "adiabatic_ionisation_energy": {"eV": {"ωB97M-V": 9.56, "PBE0-D3(BJ)": 9.48, "r²SCAN-D4": 9.19, "B2GP-PLYP-D3(BJ)": 9.46, "CCSD(T)": 9.53}, "agreement": "They agree on its sign, and span 0.37 eV (4% of ωB97M-V's).", "of_which_eV": {"zero-point": 0.05, "spin–orbit": 0.0}}, "the_ion's_relaxation_from_the_neutral's_structure_in_ωB97M-V_eV": -0.6, "the_orbital_that_is_emptied_in_ωB97M-V": {"percent_on": {"Mo 4d": 66, "F 2p": 28, "beyond the free atoms' filled and partly filled shells": 6}, "rms_radius_Å": 1.3, "without_that_electron_it_is_a": "doublet"}}, "attachment": {"vertical_electron_affinity": {"eV": {"ωB97M-V": 0.52, "PBE0-D3(BJ)": 0.26, "r²SCAN-D4": 0.16, "B2GP-PLYP-D3(BJ)": 0.32, "CCSD(T)": 0.4}, "agreement": "They agree on its sign, and span 0.36 eV (69% of ωB97M-V's).", "of_which_eV": {"spin–orbit": 0.01}}, "adiabatic_electron_affinity": {"eV": {"ωB97M-V": 2.45, "PBE0-D3(BJ)": 2.32, "r²SCAN-D4": 2.22, "B2GP-PLYP-D3(BJ)": 2.4, "CCSD(T)": 2.54}, "agreement": "They agree on its sign, and span 0.32 eV (13% of ωB97M-V's).", "of_which_eV": {"zero-point": 0.01, "spin–orbit": 0.0}}, "anion's_vertical_detachment_energy": {"eV": {"ωB97M-V": 3.81, "PBE0-D3(BJ)": 3.74, "r²SCAN-D4": 3.37, "B2GP-PLYP-D3(BJ)": 3.75, "CCSD(T)": 3.84}, "agreement": "They agree on its sign, and span 0.47 eV (12% of ωB97M-V's).", "of_which_eV": {"spin–orbit": -0.03}}, "the_ion's_relaxation_from_the_neutral's_structure_in_ωB97M-V_eV": -1.93, "the_extra_electron's_orbital_in_the_relaxed_anion_in_ωB97M-V": {"percent_on": {"Mo 4d": 76, "F 2p": 20, "beyond the free atoms' filled and partly filled shells": 4}, "rms_radius_Å": 1.2, "without_that_electron_it_is_a": "triplet"}}, "breaking": {"a_threshold_is": "The least energy that an electron has to bring, for two parts at rest in their lowest forms. An ion can appear later than that, since no barrier or rate of breaking is calculated, and attachment happens only at the molecule's resonances, which aren't calculated either. A negative threshold means that the step gives out energy. To break a bond into neutrals or an ion pair, an electron usually has to excite the molecule first, which can take several eV more than the energy given. Only the breaks that are listed were calculated, and another, such as one within a ligand or the loss of H2 or HX, may need less.", "breaks": [{"parts": [{"species": "MoF3", "name": "molybdenum trifluoride", "spins": {"MoF3": "quartet", "MoF3⁺": "triplet", "MoF3⁻": "quintet"}, "in_ωB97M-V_eV": {"adiabatic ionisation energy": 9.54, "adiabatic electron affinity": 1.19}}, {"species": "F", "name": "fluorine atom", "spins": {"F": "doublet", "F⁺": "triplet", "F⁻": "singlet"}, "in_ωB97M-V_eV": {"adiabatic ionisation energy": 17.43, "adiabatic electron affinity": 3.34}}], "thresholds": [{"bond dissociation energy at 0 K": "MoF4 → MoF3 + F", "eV": {"ωB97M-V": 4.49, "PBE0-D3(BJ)": 4.44, "r²SCAN-D4": 4.7, "B2GP-PLYP-D3(BJ)": 4.51, "CCSD(T)": 4.45}, "agreement": "They agree on its sign, and span 0.26 eV (6% of ωB97M-V's).", "of_which_eV": {"zero-point": -0.05, "spin–orbit": 0.0}}, {"dissociative ionisation": "e⁻ + MoF4 → MoF3⁺ + F + 2 e⁻", "eV": {"ωB97M-V": 14.03, "PBE0-D3(BJ)": 13.97, "r²SCAN-D4": 14.02, "B2GP-PLYP-D3(BJ)": 14.01, "CCSD(T)": 14.01}, "agreement": "They agree on its sign, and span 0.06 eV (0% of ωB97M-V's).", "of_which_eV": {"zero-point": -0.04, "spin–orbit": -0.01}, "dissociation_energy_of_MoF4⁺_into_these_in_ωB97M-V_eV": 4.47}, {"dissociative ionisation": "e⁻ + MoF4 → MoF3 + F⁺ + 2 e⁻", "eV": {"ωB97M-V": 21.92, "PBE0-D3(BJ)": 21.87, "r²SCAN-D4": 22.23, "B2GP-PLYP-D3(BJ)": 21.88, "CCSD(T)": 21.78}, "agreement": "They agree on its sign, and span 0.45 eV (2% of ωB97M-V's).", "of_which_eV": {"zero-point": -0.05, "spin–orbit": 0.0}, "dissociation_energy_of_MoF4⁺_into_these_in_ωB97M-V_eV": 12.36}, {"dissociative attachment": "e⁻ + MoF4 → MoF3⁻ + F", "eV": {"ωB97M-V": 3.3, "PBE0-D3(BJ)": 3.24, "r²SCAN-D4": 3.53, "B2GP-PLYP-D3(BJ)": 3.29, "CCSD(T)": 3.18}, "agreement": "They agree on its sign, and span 0.35 eV (11% of ωB97M-V's).", "of_which_eV": {"zero-point": -0.09, "spin–orbit": 0.0}, "dissociation_energy_of_MoF4⁻_into_these_in_ωB97M-V_eV": 5.74}, {"dissociative attachment": "e⁻ + MoF4 → MoF3 + F⁻", "eV": {"ωB97M-V": 1.15, "PBE0-D3(BJ)": 1.22, "r²SCAN-D4": 1.42, "B2GP-PLYP-D3(BJ)": 1.16, "CCSD(T)": 1.11}, "agreement": "They agree on its sign, and span 0.31 eV (27% of ωB97M-V's).", "of_which_eV": {"zero-point": -0.05, "spin–orbit": 0.0}, "dissociation_energy_of_MoF4⁻_into_these_in_ωB97M-V_eV": 3.6}, {"ion pair": "e⁻ + MoF4 → MoF3⁺ + F⁻ + e⁻", "eV": {"ωB97M-V": 10.69, "PBE0-D3(BJ)": 10.75, "r²SCAN-D4": 10.73, "B2GP-PLYP-D3(BJ)": 10.65, "CCSD(T)": 10.66}, "agreement": "They agree on its sign, and span 0.10 eV (1% of ωB97M-V's).", "of_which_eV": {"zero-point": -0.04, "spin–orbit": 0.0}}]}], "notes": ["In ωB97M-V the lowest dissociative ionisation here is e⁻ + MoF4 → MoF3⁺ + F + 2 e⁻, at 14.03 eV. It's the lowest in the other methods too.", "In ωB97M-V the lowest dissociative attachment here is e⁻ + MoF4 → MoF3 + F⁻, at 1.15 eV. It's the lowest in the other methods too."]}, "structures": [{"species": "MoF4", "spin": "triplet", "⟨S²⟩_in_ωB97M-V": 2.0, "spins_relaxed": ["singlet", "triplet"], "electronic_energies_of_other_low_spins_over_this_one_eV": {"singlet": {"ωB97M-V": 0.36, "PBE0-D3(BJ)": 0.41, "r²SCAN-D4": 0.48, "B2GP-PLYP-D3(BJ)": 0.44, "note": "This is a mixture of spins (⟨S²⟩ is 1.00 in ωB97M-V), so the pure singlet's gap may differ much. It's probably about twice as large."}}, "in_ωB97X-D3(BJ)": {"parts": [{"part": "Mo", "count": 1, "Hirshfeld_charge_e": 1.01, "Hirshfeld_spin": 1.6}, {"part": "F", "count": 4, "distances_Å": {"Mo–F": 1.851}, "Hirshfeld_charge_e": -0.25, "Hirshfeld_spin": 0.1}], "angles_degrees": {"F–Mo–F": [109, 110]}, "zero_point_energy_eV": 0.208, "harmonic_wavenumbers_cm⁻¹": "101 105 106 132 135 689 690 690 713", "atoms_Å": "Mo 0.000 0.000 0.000; F 0.342 -1.697 -0.655; F -1.810 0.174 0.345; F 0.507 1.260 -1.257; F 0.956 0.265 1.562"}}, {"species": "MoF4⁺", "spin": "doublet", "⟨S²⟩_in_ωB97M-V": 0.75, "starts_relaxed": {"by the learned potential": 24, "by DFT": 8}, "in_ωB97X-D3(BJ)": {"parts": [{"part": "Mo", "count": 1, "Hirshfeld_charge_e": 1.36, "Hirshfeld_spin": 0.78}, {"part": "F", "count": 4, "distances_Å": {"Mo–F": 1.769}, "Hirshfeld_charge_e": -0.09, "Hirshfeld_spin": 0.05}], "angles_degrees": {"F–Mo–F": [104, 120]}, "zero_point_energy_eV": 0.257, "harmonic_wavenumbers_cm⁻¹": "131 142 180 188 192 790 819 849 850", "atoms_Å": "Mo 0.000 0.000 0.000; F 0.311 -1.672 -0.487; F -1.754 0.073 0.216; F 0.361 1.334 -1.104; F 1.080 0.262 1.376"}}, {"species": "MoF4⁻", "spin": "quartet", "⟨S²⟩_in_ωB97M-V": 3.76, "spins_relaxed": ["doublet", "quartet"], "electronic_energies_of_other_low_spins_over_this_one_eV": {"doublet": {"ωB97M-V": 0.44, "PBE0-D3(BJ)": 0.52, "r²SCAN-D4": 0.37, "B2GP-PLYP-D3(BJ)": 0.52, "note": "This is a mixture of spins (⟨S²⟩ is 1.32 in ωB97M-V), so the pure doublet's gap may differ much."}}, "starts_relaxed": {"by the learned potential": 40, "by DFT": 16}, "in_ωB97X-D3(BJ)": {"parts": [{"part": "Mo", "count": 1, "Hirshfeld_charge_e": 0.55, "Hirshfeld_spin": 2.71}, {"part": "F", "count": 4, "distances_Å": {"Mo–F": 1.941}, "Hirshfeld_charge_e": -0.39, "Hirshfeld_spin": 0.07}], "angles_degrees": {"F–Mo–F": [90, 180]}, "zero_point_energy_eV": 0.196, "harmonic_wavenumbers_cm⁻¹": "108 182 184 198 254 505 567 568 593", "atoms_Å": "Mo 0.000 0.000 0.000; F 1.364 -1.211 -0.662; F -1.364 1.212 0.663; F -0.306 0.641 -1.806; F 0.307 -0.640 1.806"}}], "notes_on_the_results": {"doubts": ["CCSD(T) is unsure, since its triples move it by 0.65 eV for the vertical ionisation energy.", "The triplet of MoF3⁻ lies too close to its quintet to be sure of its spin."]}, "run_times": ["ωB97X-D3(BJ) relaxations of a neutral species, with its vibrations, and its single points in four functionals and with spin–orbit coupling, and its ions at that structure, its Hartree–Fock orbitals and its dipole in small fields, in PySCF, 3 runs (1 to 5 atoms): 14 to 921 s each on 4 vCPUs (AMD EPYC).", "CCSD(T) in a quadruple-zeta basis, in PySCF, 12 runs (4 to 5 atoms): 152 to 1,121 s each on 16 vCPUs (AMD EPYC, Intel Xeon).", "search over the ions' shapes, conformers and spins, with the learned potential OrbMol-v2, 2 runs (4 to 5 atoms): 26 to 30 s each on 4 vCPUs (AMD EPYC, Intel Xeon).", "ωB97X-D3(BJ) relaxations of a cation, with its vibrations, and its single points in four functionals and with spin–orbit coupling, in PySCF, 3 runs (1 to 5 atoms): 10 to 513 s each on 4 vCPUs (AMD EPYC).", "ωB97X-D3(BJ) relaxations of an anion, with its vibrations, and its single points in four functionals and with spin–orbit coupling, in PySCF, 3 runs (1 to 5 atoms): 13 to 1,298 s each on 4 vCPUs (AMD EPYC).", "CCSD(T) in a quadruple-zeta basis, in PySCF, 3 runs (1 atoms): 7 to 8 s each on 4 vCPUs (AMD EPYC)."]}